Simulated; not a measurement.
{"formula": "Ca3Y2UN6", "space_group": "C2/m", "property": "relaxed structure and formation energy", "method": {"name": "r²SCAN", "program": "dft", "known_error": "On compounds of Pa to Cm in our tests, with or without rVV10, it missed over 50 measured formation enthalpies by 0.07 to 0.08 eV per atom and 147 volumes by 2.2% on average. Its competing phases and elements may have used any of our builds. Put on one zero, their energies agreed within 0.13 meV per atom in nine of ten, but about one magnetic run in fifty ended in another state."}, "notes": ["A learned potential took the relaxation's first steps, and DFT finished it. No distortion of lower symmetry was looked for, except any that an order of spins or orbitals brings, so the crystal may be unstable against one.", "The values with spin–orbit coupling rest on a further run, with no atom moved. All the others leave it out. With Pa to Cm we haven't tested the coupling's effect on the formation energy against measurement, and it can differ much between functionals and between programs.", "The hull is built from a list of measured and predicted phases of these elements, in the same method. Most of those were relaxed by a learned potential and then loosely by DFT, which in a few left the potential's cell as it was.", "In our tests the cohesive energies of 22 transition metals missed by 0.4 eV per atom on average, and a compound carries its elements' errors in proportion.", "In our tests the cohesive energies of Th to Cm missed by up to 1 eV per atom.", "A label such as Ca1 counts that element's sites, in the structure's order.", "The formation energy is relative to fcc Ca, hcp Y (ferromagnetic in r²SCAN, unlike the real metal; the moments lower that metal by about 40 meV per Y atom), α-U and N₂ molecules.", "Our list of phases has no other structure of this formula, so none was compared.", "In our tests against measurement, r²SCAN bound U₂N₃ too strongly, by 0.12 to 0.15 eV per atom, though it had UN's formation energy right.", "Uranium has no stable isotope, so this crystal is radioactive.", "The gap in r²SCAN is typically 20 to 30% too narrow, by our tests.", "With spin–orbit coupling a gap in r²SCAN is usually too narrow, so it needn't be nearer the real one than the gap without."], "values": {"formation_energy_eV_per_atom": -1.676, "energy_above_hull_meV_per_atom": 0, "cohesive_energy_eV_per_atom": 5.73, "band_gap_eV": 1.72, "gap_is_direct": false, "least_direct_gap_eV": 1.79, "density_g_per_cm3": 5.81, "volume_Å3_per_atom": 14.77, "magnetic_order": "none", "formation_energy_with_spin_orbit_eV_per_atom": -1.695, "band_gap_with_spin_orbit_eV": 1.6, "least_direct_gap_with_spin_orbit_eV": 1.61, "dimensions_of_bonding": 3, "is_polar": false, "nearest_neighbours_Å": {"U–N": 2.21, "Y–N": 2.42, "Ca–N": 2.5}, "neighbours": {"Ca1": "6 N (4 at 2.50 and 2 at 2.70 Å) [CaN₆ octahedron, angles 80 to 100°]", "Ca2": "6 N (2 at 2.50, 2 at 2.52 and 2 at 2.66 Å) [CaN₆ octahedron, angles 79 to 97°]", "Y": "6 N (4 at 2.42 and 2 at 2.43 Å), 3 Y (2 at 3.46 and 1 at 3.47 Å), 3 U at 3.47 Å and 6 Ca at 3.47 Å [YN₆ octahedron, angles 79 to 96°]", "U": "6 N (2 at 2.21 and 4 at 2.24 Å), 6 Y at 3.47 Å and 6 Ca at 3.47 Å [UN₆ octahedron]", "N1": "1 U at 2.21 Å, 2 Y at 2.42 Å and 3 Ca (2 at 2.52 and 1 at 2.70 Å)", "N2": "1 U at 2.24 Å, 2 Y at 2.42 and 2.43 Å and 3 Ca (2 at 2.50 and 1 at 2.66 Å)"}, "shortest_distances_of_other_pairs_Å": {"Ca–Ca": 3.46}, "lowest_mixture_of_other_formulas": [{"formula": "Ca3UN4", "space_group": "P2/c", "share_of_atoms": 0.667, "formation_energy_eV_per_atom": -1.511, "structure_is_by_analogy": true}, {"formula": "YN", "space_group": "Fm-3m", "share_of_atoms": 0.333, "formation_energy_eV_per_atom": -1.959, "structure_is_from": "the Materials Project"}], "energy_above_that_mixture_meV_per_atom": -16}, "structure": {"cell": {"a": 6.002, "b": 10.398, "c": 6.023, "beta": 109.46}, "sites": [["Ca", "2a", 0, 0, 0], ["Ca", "4g", 0, 0.3332, 0], ["Y", "4h", 0, 0.1667, 0.5], ["U", "2d", 0, 0.5, 0.5], ["N", "4i", 0.2646, 0, 0.7155], ["N", "8j", 0.2284, 0.3451, 0.721]], "relaxed_in": "r²SCAN", "before_relaxation": {"source": "a calculated one from the Alexandria database", "space_group": "C2/m", "cell": {"a": 6.033, "b": 10.451, "c": 6.056, "beta": 109.47}, "sites": [["Ca", "2a", 0, 0, 0], ["Ca", "4g", 0, 0.3332, 0], ["Y", "4h", 0, 0.1668, 0.5], ["U", "2d", 0, 0.5, 0.5], ["N", "4i", 0.2651, 0, 0.7152], ["N", "8j", 0.2281, 0.3453, 0.7207]]}}, "notes_on_the_results": {"notes": ["Through its 6 N, each Ca shares edges with 6 Ca, 4 Y and 2 U, and corners with 4 Y and 2 U. Through its 6 N, Y shares edges with 6 Ca, 3 Y and 3 U, and corners with 6 Ca. Through its 6 N, U shares edges with 6 Ca and 6 Y, and corners with 6 Ca.", "No moments survive from a start with parallel spins.", "The band gap is indirect, from a point near k = (0.33, 0, −0.4) to a point near k = (0.69, 0, −0.37). The least direct gap lies at the zone-boundary point k = (0, 1, 0.5). Here k is in the reciprocal axes of the conventional cell."]}, "run_times": {"relaxation_and_ground_state": ["The learned potential PET-OMat, first guess at the structure, which DFT may not use (12 atoms): 12 s on 4 vCPUs (AMD EPYC).", "r²SCAN single point, 3 runs (12 atoms): from 13 s (36 k-points) to 31 s (60 k-points, spin-polarised) on 4 vCPUs (Intel Xeon), summing to 69 s.", "r²SCAN relaxation (12 atoms, 60 k-points, 7 steps): 79 s on 4 vCPUs (Intel Xeon).", "r²SCAN single point with band energies (12 atoms, 60 k-points, bands at 96 k-points): 9 s on 16 vCPUs (AMD EPYC).", "r²SCAN single point with band energies, 2 runs (12 atoms, 60 k-points): 12 s (bands at 15 k-points) and 15 s (bands at 43 k-points) on 4 vCPUs (Intel Xeon).", "r²SCAN+SOC single point with band energies, 2 runs (12 atoms, 36 k-points): 9 s (with a search for the band edges over many further k-points) and 11 s (bands at 11 k-points) on 16 vCPUs.", "Together these used 20 vCPU-minutes."]}}